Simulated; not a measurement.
{"title": "On InF₃(01-12), Sn(acac)₂ hands one acac to one In atom, and leaves with one of the surface's halogen atoms", "sort": "barrier of a ligand exchange", "process": "A model of a step in thermal atomic layer etching. Materials and reagents are varied systematically, so this pair needn't be a known or workable etch.", "equation": "F* + Sn(acac)₂ → acac* + SnF(acac)", "notation": "A star marks what is bound to the surface. Each gas is the one written molecule, though some would condense or form dimers, as those of Al and Ga do strongly. acac is acetylacetonate.", "surface": "InF₃(01-12). The reacting atom is one of the top In atoms, chosen for its low coordination. It starts with 6 F as neighbours, of which no F is terminal. Only paths that hand the ligand to that atom were searched.", "series": [{"series": "On fluorides and fluorinated surfaces, Sn(acac)₂ hands one acac to a metal atom, and leaves with one of the surface's halogen atoms", "what_changes": "the surface", "here": "InF₃(01-12)"}, {"series": "On InF₃(01-12), a reagent hands one acac to one In atom, and leaves with one of the surface's halogen atoms", "what_changes": "the reagent", "here": "Sn(acac)₂"}], "method": {"slab": "The slab was cut from the crystal, at r²SCAN+rVV10's lattice, as a stoichiometric and nonpolar one whose ending the learned potential PET-MAD chose. Both its sides were relaxed in r²SCAN+rVV10 before its lowest atoms were held. As it relaxed, the face rebuilt itself, so that its top octahedra share edges in pairs, and none has a terminal F. For this record DFT relaxed all but the 24 held atoms of the slab's 96 (In₂₄F₇₂), in a periodic cell of 11.46 by 11.74 Å at 61° (1.17 nm²) that is 30 Å high.", "dft": "Plane-wave PAW DFT, with a cutoff of 570 eV (around which the plane waves fade out), the Γ point alone, Gaussian smearing of 0.02 eV and a dipole correction. Each gas is one molecule in a box, at the same cutoff. Structures were converged on r²SCAN+rVV10's own forces, to 0.03 eV/Å unless a doubt says otherwise, by our optimiser, in which a learned potential only chooses the next point. Each energy is then a single point with a search for lower electronic states, magnetic ones included. The values in HSE06-D3(BJ), rev-vdW-DF2, RPBE and ωB97M-V are such single points on r²SCAN+rVV10's structures, and not those methods' own minima or saddles. RPBE has no dispersion term, so can put a state that dispersion binds, as it does a large adsorbed molecule, far too high.", "search": "Paths were searched with the potential PET-MAD (PET-MAD-S 1.6, learned from r²SCAN without spin), with D3(BJ) added. From 64 choices of reacting atoms it relaxed 336 poses with the bonds half made, tried to climb from 66 of them to saddles, and drove the bonds from 30 other starts, and found 16 paths, repeats included. The choices were of these sorts: Sn goes to a bridging F of the same In atom; Sn goes to a bridging F that isn't bonded to that In atom. 3 of the lowest paths were then tried in the DFT run that was kept. A path, or another reaction altogether, may exist. Where a path's products lie above its saddle, it was ranked mostly by their energy in the potential.", "warnings": "The optimiser's points go through the program's interface for dynamics, which can warn of a trajectory's energy whenever the search jumps to an unrelated structure. A real change of electronic state at a given structure shows against its single point, and is then listed as a doubt."}, "known_errors": ["This sort missed our check against the temperatures at which chlorosilanes begin to exchange Cl for F on fluoride powders, which tests only an order. Over 14 cases, the path's highest point over the free reagent in r²SCAN+rVV10 put 16 of 22 like pairs (73%) in the measured order, where the mark was 75% and chance gives 50%. No other reagent or sort of surface was tested. Si(CH₃)₄, which doesn't react, lay above SiCl₄ on 5 of the 5 fluorides that have both values, where the mark was 5 of 6. No single step's measured barrier was found.", "A search with twice the effort and another seed led DFT to a highest saddle or a product over 0.1 eV lower in 8 of 28 repeated cases (by up to 1.19 eV), and to another sort of outcome in 3. On bare oxides alone, it found a lower one in 4 of 7. A finer k-mesh changed 14 cases' energies by 0.003 eV on average (0.4% of their mean size), and by at most 0.01.", "Molecules and crystals passed our check of the changes between like cases, against measured or tabulated enthalpies, which include the vibrations that these energies lack. r²SCAN+rVV10's mean errors, with their shares of the enthalpies' mean size, were 0.17 eV (5%) for 19 sublimations of halides, 0.10 eV (9%) for 13 gaseous dimers and adducts, 0.31 eV (33%) for 9 gas reactions that each exchange two to four F for Cl (half of it from InF₃ alone) and 0.33 eV (35%) for 4 reactions that form gaseous acetylacetonates. In the first two groups its values mostly lie above the enthalpies. On r²SCAN+rVV10's structures the four shares were 4, 8, 50 and 52% in HSE06-D3(BJ); 11, 10, 39 and 46% in rev-vdW-DF2; 43, 42, 41 and 53% in RPBE; 4, 5, 35 and 24% in ωB97M-V.", "Energies are electronic ones, extrapolated to no smearing, with no zero-point, thermal or entropy terms and no spin–orbit coupling. They hold for this slab and coverage, and the slab's size wasn't varied for this case.", "No deeper bound state was searched for in this case."], "doubts": ["Some of these results are doubtful; see the notes after them."], "reacting_bonds": {"where_the_product's_search_began": "Sn goes to a bridging F of the same In atom", "bonds_to_form": ["O112–In22", "Sn97–F91"], "bonds_to_break": ["Sn97–O112", "Sn97–O118"], "bonds_free_to_break_or_stay": ["F91–In22"]}, "outcome": "No path for this step was found, so the barrier is unknown. The search ended thus: “The path has a hump, at which no saddle was found.” The product is the lowest that a separate search with the potential found, relaxed by DFT.", "values": [{"quantity": "barrier", "definition": "No path was found.", "eV": null}, {"quantity": "adsorption energy", "definition": "The energy of the adsorbed complex less that of the reactants apart. It's negative where the gas binds. That state is a chemically bound adduct, with Sn97–F91 formed. Only places near the reacting sites were searched.", "eV": {"r²SCAN+rVV10": -1.84, "HSE06-D3(BJ)": -1.75, "rev-vdW-DF2": -1.53, "RPBE": 0.15, "ωB97M-V": -1.83}, "agreement": "The slab's 4 methods with dispersion agree on the sign, and span 0.31 eV, or 17% of r²SCAN+rVV10's value. RPBE, without dispersion, has the opposite sign to r²SCAN+rVV10."}, {"quantity": "reaction energy", "definition": "The energy of the products apart less that of the reactants apart. It's negative where the step releases energy.", "eV": {"r²SCAN+rVV10": -0.64, "HSE06-D3(BJ)": -0.64, "rev-vdW-DF2": -0.58, "RPBE": -0.2, "ωB97M-V": -0.63}, "agreement": "The slab's 4 methods with dispersion agree on the sign, and span 0.06 eV, or 9% of r²SCAN+rVV10's value. RPBE, without dispersion, has the same sign as r²SCAN+rVV10."}], "notes": ["DFT also converged a saddle of a proposed path, at -1.01 eV from the reactants apart, which isn't on the path that is given."], "states": {"about": "All of these are r²SCAN+rVV10's, unless a key names another method. An atom's number is its place in the cell, and a bonded neighbour is any atom within about 1.3 times the sum of the covalent radii, which at a saddle can be a mere contact. Energies count from the surface before the step, with any arriving gas far away. Stiff vibrations are the harmonic ones above 1300 cm⁻¹, of the atoms around the reacting bonds alone. A slab's gap and edges are those of the whole thin slab at its k-points, surface states and underside included, so they aren't the material's own. Where a molecule has no bound empty level, its LUMO is a state of its box. The dipole is the whole cell's, and is positive where its positive end is on top.", "in_order": [{"state": "the surface before the step", "is": "a minimum", "lengths_Å": {"F91–In22": 2.13}, "bonded_neighbours_Å": {"In22": "F41 2.08, F42 2.08, F74 2.09, F86 2.09, F88 2.10, F91 2.13", "F91": "In24 2.12, In22 2.13"}, "bader_charges_e": {"In22": 2.23, "F91": -0.73}, "gap_eV": {"r²SCAN+rVV10": 4.75, "HSE06-D3(BJ)": 6.19}, "band_edges_from_the_vacuum_eV": {"r²SCAN+rVV10": {"highest_filled": -9.62, "lowest_empty": -4.87}, "HSE06-D3(BJ)": {"highest_filled": -10.73, "lowest_empty": -4.55}}, "dipole_e_Å": -0.01}, {"state": "the arriving gas", "is": "a molecule of SnC₁₀H₁₄O₄", "lengths_Å": {"Sn97–O112": 2.26, "Sn97–O118": 2.15}, "stiff_vibrations_per_cm": [1401, 1563], "bonded_neighbours_Å": {"Sn97": "O104 2.15, O118 2.15, O98 2.26, O112 2.26", "O112": "C113 1.26, Sn97 2.26", "O118": "C116 1.28, Sn97 2.15"}, "bader_charges_e": {"Sn97": 1.45, "O112": -1.24, "O118": -1.25}, "homo_lumo_gap_eV": {"r²SCAN+rVV10": 3.75, "HSE06-D3(BJ)": 4.62}}, {"state": "the adsorbed complex", "is": "a minimum off the path, the lowest that was found with the gas whole, which may lie at another site", "energy_eV": -1.84, "lengths_Å": {"Sn97–O112": 2.14, "Sn97–O118": 2.18, "O98–In22": 2.12, "O104–In23": 2.15}, "stiff_vibrations_per_cm": [1380, 1542], "bonded_neighbours_Å": {"In22": "F86 2.06, F88 2.07, F42 2.08, F41 2.09, F74 2.13, O98 2.12", "In23": "F87 2.10, F83 2.13, F85 2.14, F88 2.14, F68 2.16, F92 2.26, O104 2.15", "Sn97": "O112 2.14, O118 2.18, O98 2.56, F91 2.14", "O98": "C99 1.30, In22 2.12, Sn97 2.56", "O104": "C102 1.26, In23 2.15", "O112": "C113 1.28, Sn97 2.14", "O118": "C116 1.27, Sn97 2.18"}, "bader_charges_e": {"In22": 2.21, "In23": 2.24, "Sn97": 1.53, "O98": -1.25, "O104": -1.24, "O112": -1.25, "O118": -1.24, "sum over the atoms from the gas": 0.19}, "gap_eV": {"r²SCAN+rVV10": 2.29, "HSE06-D3(BJ)": 3.08}, "dipole_e_Å": 0.81, "other_bonds_since_the_reactants": "In22–O98 and In23–O104 formed, and Sn97–O104 parted"}, {"state": "the surface after the step", "is": "a minimum", "lengths_Å": {"O112–In22": 2.12}, "stiff_vibrations_per_cm": [1391, 1556], "bonded_neighbours_Å": {"In22": "F42 2.05, F86 2.07, F41 2.08, F88 2.11, F74 2.12, O112 2.12", "O112": "C113 1.29, In22 2.12, In24 2.52", "O118": "C116 1.27, In24 2.12"}, "bader_charges_e": {"In22": 2.21, "O112": -1.24, "O118": -1.21}, "gap_eV": {"r²SCAN+rVV10": 2.4, "HSE06-D3(BJ)": 3.21}, "band_edges_from_the_vacuum_eV": {"r²SCAN+rVV10": {"highest_filled": -6.2, "lowest_empty": -3.8}, "HSE06-D3(BJ)": {"highest_filled": -6.68, "lowest_empty": -3.47}}, "dipole_e_Å": 0.65, "other_bonds_since_the_reactants": "In24–O112 and In24–O118 formed"}, {"state": "the leaving gas", "is": "a molecule of SnC₅H₇O₂F", "lengths_Å": {"Sn97–F91": 1.96}, "bonded_neighbours_Å": {"F91": "Sn97 1.96", "Sn97": "F91 1.96, O98 2.13, O104 2.13"}, "bader_charges_e": {"F91": -0.76, "Sn97": 1.44}, "homo_lumo_gap_eV": {"r²SCAN+rVV10": 3.84, "HSE06-D3(BJ)": 4.66}}]}, "structures": {"about": "Positions in Å of the reacting groups and the atoms that hold them, with the vacuum along +z. The minima and saddles are r²SCAN+rVV10's. The slab is periodic in its plane, so two bonded atoms may be printed a cell apart.", "the surface before the step": "In22 2.01 -0.08 14.93; In24 4.35 -2.51 14.89; F41 0.46 1.10 15.64; F42 1.37 0.62 13.08; F74 3.32 1.38 15.64; F86 3.42 -1.03 13.72; F88 0.45 -1.48 14.90; F91 3.22 -1.28 16.20", "the surface after the step": "In22 1.92 -0.05 14.90; In24 4.45 -2.53 15.08; F41 0.34 1.06 15.66; F42 1.42 0.67 13.04; F74 3.27 1.41 15.62; F86 3.58 -0.94 14.04; F88 0.38 -1.49 14.69; O112 2.77 -1.25 16.43; C113 2.33 -1.69 17.57; C114 0.90 -1.47 17.91; C115 3.17 -2.37 18.43; C116 4.52 -2.67 18.18; C117 5.35 -3.29 19.25; O118 5.13 -2.44 17.09; H119 0.71 -1.55 18.98; H120 0.31 -2.24 17.40; H121 0.54 -0.50 17.55; H122 2.76 -2.68 19.39; H123 6.25 -2.68 19.40; H124 5.70 -4.27 18.90; H125 4.82 -3.41 20.19"}, "notes_on_the_results": {"doubts": ["One of the potential's lowest adsorbed complexes reacted as DFT relaxed it, by this step or another, so there may be a way with no barrier.", "In the adsorbed complex the molecule comes within 2.4 Å of its periodic image, so the values are those of a crowded layer.", "In the adsorbed complex one of an acac's two O has largely left its centre for a surface metal atom, and values that count from or to this state include that. "]}, "run_times": ["search for a molecule's low forms with the learned potential OrbMol-v2, 2 runs (16 to 29 atoms): 108 to 932 s each on 8 vCPUs (AMD EPYC).", "search for the step's paths with the learned potential PET-MAD and D3(BJ), 2 runs (125 atoms): 8,248 to 13,118 s each on 16 vCPUs (AMD EPYC, Intel Xeon).", "r²SCAN+rVV10 relaxation, with the learned potential PET-MAD choosing the steps, 10 runs (96 to 125 atoms): 27 to 673 s each on 16 vCPUs (AMD EPYC, Intel Xeon, Intel Xeon 6975P-C).", "r²SCAN+rVV10 single point, with a search for lower electronic states, 10 runs (96 to 125 atoms): 42 to 224 s each on 16 vCPUs (AMD EPYC, Intel Xeon).", "r²SCAN+rVV10 relaxation of a molecule in the DFT code, with the learned potential PET-MAD choosing the steps, 2 runs (29 atoms): 73 to 370 s each on 16 vCPUs (AMD EPYC).", "r²SCAN+rVV10 single point of a molecule in the DFT code, with a search for lower electronic states, 2 runs (29 atoms): 47 s each on 16 vCPUs (AMD EPYC).", "r²SCAN+rVV10 search for saddles and their ends in the DFT code, with the learned potential PET-MAD choosing the steps, 2 runs (125 atoms): 17,147 to 17,934 s each on 16 vCPUs (Intel Xeon, Intel Xeon Platinum 8488C).", "search for the lowest product with the learned potential PET-MAD and D3(BJ) (125 atoms): 459 s on 16 vCPUs (Intel Xeon).", "r²SCAN+rVV10 relaxation of a molecule in the DFT code, with the learned potential PET-MAD choosing the steps, 2 runs (16 atoms): 56 to 120 s each on 8 vCPUs (AMD EPYC, Intel Xeon).", "r²SCAN+rVV10 single point of a molecule in the DFT code, with a search for lower electronic states, 3 runs (16 atoms): 53 to 132 s each on 8 vCPUs (AMD EPYC, Intel Xeon).", "rev-vdW-DF2 single point of a molecule in the DFT code, with a search for lower electronic states, 2 runs (29 atoms): 32 to 41 s each on 16 vCPUs (AMD EPYC).", "RPBE single point of a molecule in the DFT code, with a search for lower electronic states, 2 runs (29 atoms): 17 to 22 s each on 16 vCPUs (AMD EPYC, Intel Xeon).", "HSE06-D3(BJ) single point of a molecule in the DFT code, with a search for lower electronic states, 4 runs (16 to 29 atoms): 10 to 19 s each on one H200.", "ωB97M-V single point of a molecule in the DFT code, with a search for lower electronic states, 2 runs (16 to 29 atoms): 19 to 26 s each on one H100.", "rev-vdW-DF2 single point of a molecule in the DFT code, with a search for lower electronic states, 2 runs (16 atoms): 34 to 44 s each on 8 vCPUs (AMD EPYC).", "RPBE single point of a molecule in the DFT code, with a search for lower electronic states, 2 runs (16 atoms): 20 to 27 s each on 8 vCPUs (AMD EPYC).", "rev-vdW-DF2 single point, with a search for lower electronic states, 4 runs (96 to 125 atoms): 29 to 85 s each on 16 vCPUs (AMD EPYC).", "RPBE single point, with a search for lower electronic states, 4 runs (96 to 125 atoms): 19 to 68 s each on 16 vCPUs (AMD EPYC, Intel Xeon).", "HSE06-D3(BJ) single point, with a search for lower electronic states, 2 runs (96 to 109 atoms): 14 to 15 s each on one H200.", "ωB97M-V single point, with a search for lower electronic states, 2 runs (96 to 109 atoms): 20 to 30 s each on one H200.", "HSE06-D3(BJ) single point, with a search for lower electronic states (109 atoms): 287 s on 16 vCPUs (AMD EPYC).", "ωB97M-V single point, with a search for lower electronic states (109 atoms): 1,195 s on 16 vCPUs (AMD EPYC).", "r²SCAN+rVV10 force constants by finite differences in the DFT code, 4 runs (29 to 125 atoms): 400 to 1,851 s each on 16 vCPUs (AMD EPYC, Intel Xeon).", "r²SCAN+rVV10 force constants by finite differences in the DFT code (16 atoms): 155 s on 8 vCPUs (AMD EPYC).", "HSE06-D3(BJ) single point, with a search for lower electronic states (125 atoms): 21 s on one H100.", "ωB97M-V single point, with a search for lower electronic states (125 atoms): 34 s on one H100.", "search for low forms with the learned potential PET-MAD and D3(BJ) (109 atoms): 2,157 s on 16 vCPUs (AMD EPYC).", "r²SCAN+rVV10 relaxation of a molecule in the DFT code, with the learned potential OrbMol-v2 choosing the steps, 2 runs (16 to 29 atoms): 28 to 823 s each on 16 vCPUs (AMD EPYC).", "ωB97M-V single point of a molecule in the DFT code, with a search for lower electronic states, 2 runs (16 to 29 atoms): 23 to 29 s each on one H200."]}